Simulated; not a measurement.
{"formula": "SrMgVF6", "space_group": "P-31c", "property": "phonon spectrum", "method": {"name": "harmonic phonons by finite displacements in r²SCAN+U", "program": "The DFT code for the forces and phonopy 4.13 for the interpolation, with our own scripts for the force constants and sums", "known_error": "In our tests of r²SCAN on magnetic insulators, mostly with a U, the highest optical frequency at Γ, without any longitudinal shift, was typically 1% from the measured one and at worst 35% (17 crystals), and the entropy, which lacks the spins' part, up to 22% too low (4)."}, "notes": ["The force constants are from frozen waves at 4 distinct wavevectors, on a superlattice that is at least 10 Å across.", "The LO–TO splitting is from Born charges and ε∞ found by perturbation theory with PBEsol+U, on the crystal as relaxed in PBEsol+U, with a U of 2.4 eV on V, so the longitudinal modes and the highest frequency are less sure than the rest.", "The optical frequencies at Γ are without the shift of the longitudinal modes.", "The sums over the modes are given whether or not the crystal survives to each temperature, and leave out anharmonicity, thermal expansion and the spins' part.", "An instability between the calculated wavevectors could be missed, as could a weak one to a uniform strain.", "The Debye temperature is that of a Debye spectrum with the same mean frequency, and can lie far from the usual one, which rests on the sound waves.", "The dispersion's lines are in the reciprocal axes of the conventional cell, and run from Γ up to the wave that doubles the primitive cell. A point with * is interpolated, which is least sure for the lowest branches, and can make a real mode imaginary. At ζ = 0 the longitudinal modes have their shift for that direction.", "The remaining notes are on the crystal's structure and ground state.", "In our tests on five chlorides and bromides, the gap in r²SCAN with a U was up to 1.5 eV too narrow. We have tested no fluoride, whose gap may be several eV too narrow.", "r²SCAN+U can choose the wrong magnetic order, or give one to a crystal that really has none."], "caution": "The crystal's structure or ground state is in some doubt; see the notes after the results.", "structure": {"cell": {"a": 5.352, "c": 10.333}, "sites": [["Sr", "2b", 0, 0, 0], ["Mg", "2c", "1/3", "2/3", 0.25], ["V", "2d", "2/3", "1/3", 0.25], ["F", "12i", 0.0136, 0.3672, 0.144]], "relaxed_in": "r²SCAN+U (U = 1 eV on V)", "starting_structure": "a calculated one from the Alexandria database"}, "values": {"has_imaginary_modes": false, "highest_frequency_cm-1": 534, "optical_frequencies_at_gamma_cm-1": [90, 90, 100, 104, 108, 108, 130, 130, 143, 143, 144, 144, 166, 169, 181, 201, 206, 206, 216, 216, 220, 245, 260, 294, 294, 298, 298, 322, 322, 324, 324, 352, 352, 354, 354, 384, 385, 395, 400, 401, 401, 405, 405, 430, 441, 441, 446, 446, 446, 453, 529], "highest_longitudinal_frequency_at_gamma_cm-1": 534, "frequencies_at_zone_boundary_cm-1": {"M": [40, 59, 69, 74, 94, 103, 104, 106, 116, 125, 125, 135, 143, 144, 155, 173, 173, 176, 181, 205, 207, 209, 215, 225, 249, 263, 273, 278, 298, 304, 306, 307, 314, 317, 357, 365, 371, 372, 393, 395, 397, 404, 410, 414, 429, 430, 430, 431, 449, 451, 452, 461, 483, 516], "A": [53, 53, 53, 53, 71, 71, 132, 132, 132, 132, 136, 136, 136, 136, 143, 143, 181, 181, 210, 210, 211, 211, 211, 211, 260, 260, 296, 296, 296, 296, 323, 323, 323, 323, 353, 353, 353, 353, 384, 384, 398, 398, 403, 403, 403, 403, 444, 444, 444, 444, 449, 449, 532, 532], "L": [61, 61, 78, 78, 83, 83, 103, 103, 119, 119, 137, 137, 141, 141, 164, 164, 178, 178, 186, 186, 206, 206, 222, 222, 264, 264, 272, 272, 302, 302, 307, 307, 316, 316, 362, 362, 370, 370, 394, 394, 401, 401, 412, 412, 423, 423, 432, 432, 452, 452, 458, 458, 500, 500]}, "dispersion_cm-1": {"(ζ, 0, 0)": {"ζ = 0": [0, 0, 0, 90, 90, 100, 104, 108, 108, 130, 130, 143, 144, 144, 166, 169, 170, 181, 201, 206, 208, 216, 216, 220, 245, 260, 294, 294, 298, 298, 322, 322, 324, 324, 352, 353, 354, 354, 384, 385, 395, 400, 401, 405, 405, 430, 434, 441, 445, 446, 446, 453, 529, 534], "ζ = 1/4*": [37, 61, 66, 83, 92, 95, 105, 107, 113, 118, 130, 135, 139, 153, 155, 164, 164, 170, 187, 203, 212, 221, 225, 226, 254, 261, 279, 286, 298, 299, 309, 310, 317, 319, 357, 361, 362, 362, 388, 388, 401, 405, 405, 410, 419, 424, 433, 440, 449, 449, 450, 469, 493, 527], "ζ = 1/2": [40, 59, 69, 74, 94, 103, 104, 106, 116, 125, 125, 135, 143, 144, 155, 173, 173, 176, 181, 205, 207, 209, 215, 225, 249, 263, 273, 278, 298, 304, 306, 307, 314, 317, 357, 365, 371, 372, 393, 395, 397, 404, 410, 414, 429, 430, 430, 431, 449, 451, 452, 461, 483, 516]}, "(ζ, ζ, 0)": {"ζ = 0": [0, 0, 0, 90, 90, 100, 104, 108, 108, 130, 130, 143, 144, 144, 166, 169, 170, 181, 201, 206, 208, 216, 216, 220, 245, 260, 294, 294, 298, 298, 322, 322, 324, 324, 352, 353, 354, 354, 384, 385, 395, 400, 401, 405, 405, 430, 434, 441, 445, 446, 446, 453, 529, 534], "ζ = 1/3*": [73, 73, 87, 87, 89, 89, 98, 98, 116, 117, 121, 123, 125, 144, 160, 160, 190, 190, 195, 195, 211, 211, 217, 218, 259, 259, 275, 275, 296, 300, 300, 303, 311, 311, 361, 361, 380, 392, 392, 399, 403, 405, 405, 412, 412, 412, 434, 434, 446, 446, 468, 479, 479, 503], "ζ = 1/2": [40, 59, 69, 74, 94, 103, 104, 106, 116, 125, 125, 135, 143, 144, 155, 173, 173, 176, 181, 205, 207, 209, 215, 225, 249, 263, 273, 278, 298, 304, 306, 307, 314, 317, 357, 365, 371, 372, 393, 395, 397, 404, 410, 414, 429, 430, 430, 431, 449, 451, 452, 461, 483, 516]}, "(0, 0, ζ)": {"ζ = 0": [0, 0, 0, 90, 90, 104, 108, 108, 127, 130, 130, 143, 143, 144, 144, 166, 169, 187, 201, 206, 206, 216, 216, 220, 245, 270, 294, 294, 298, 298, 322, 322, 324, 324, 352, 352, 354, 354, 384, 385, 395, 400, 401, 401, 405, 405, 441, 441, 445, 446, 446, 453, 529, 530], "ζ = 1/4*": [27, 27, 38, 76, 76, 95, 119, 119, 131, 131, 132, 140, 140, 141, 141, 157, 175, 185, 204, 208, 208, 215, 215, 217, 250, 267, 294, 294, 297, 297, 322, 322, 324, 324, 352, 352, 354, 354, 384, 385, 396, 400, 401, 401, 404, 404, 442, 442, 446, 446, 447, 452, 530, 531], "ζ = 1/2": [53, 53, 53, 53, 71, 71, 132, 132, 132, 132, 136, 136, 136, 136, 143, 143, 181, 181, 210, 210, 211, 211, 211, 211, 260, 260, 296, 296, 296, 296, 323, 323, 323, 323, 353, 353, 353, 353, 384, 384, 398, 398, 403, 403, 403, 403, 444, 444, 444, 444, 449, 449, 532, 532]}}, "density_of_states": {"bin_width_cm-1": 40, "percent_of_modes": [0, 6, 10, 11, 9, 8, 6, 12, 3, 9, 13, 9, 3, 1]}, "mean_frequency_cm-1": 272, "mean_frequency_by_element_cm-1": {"Sr": 137, "Mg": 352, "V": 265, "F": 282}, "debye_temperature_of_the_mean_frequency_K": 522, "widest_gap_cm-1": 28, "branch_groups": [{"branches": 24, "range_cm-1": [0, 229], "kinetic_energy_percent": {"F": 60, "Sr": 22, "V": 13}}, {"branches": 10, "range_cm-1": [245, 324], "kinetic_energy_percent": {"F": 76, "Mg": 14}}, {"branches": 20, "range_cm-1": [352, 534], "kinetic_energy_percent": {"F": 70, "Mg": 18, "V": 11}}], "zero_point_energy_meV_per_atom": 50.6, "vibrational_free_energy_meV_per_atom": {"50 K": 50, "100 K": 48, "200 K": 36, "298 K": 15, "600 K": -88, "1000 K": -282}, "vibrational_entropy_J_per_K_mol_atoms": {"50 K": 1.9, "100 K": 6.6, "200 K": 16.3, "298 K": 24.2, "600 K": 40.1, "1000 K": 52.5}, "isochoric_heat_capacity_J_per_K_mol_atoms": {"50 K": 4.0, "100 K": 10.0, "200 K": 17.9, "298 K": 21.2, "600 K": 23.9, "1000 K": 24.6}, "isochoric_specific_heat_at_298_K_J_per_g_K": 0.688, "mean_on_site_force_constant_N_per_m": {"Sr": 124, "Mg": 202, "V": 269, "F": 107}, "rms_displacement_along_one_axis_at_298_K_Å": {"Sr": 0.094, "Mg": 0.095, "V": 0.09, "F": 0.122}, "rms_displacement_along_one_axis_at_0_K_Å": {"Sr": 0.042, "Mg": 0.052, "V": 0.044, "F": 0.066}, "rms_displacement_by_axis_at_298_K_Å": {"Sr": {"c": 0.082, "perpendicular to c": 0.099}, "Mg": {"c": 0.106, "perpendicular to c": 0.088}, "V": {"c": 0.102, "perpendicular to c": 0.084}, "F": {"c": 0.131, "perpendicular to c": 0.118}}}, "ground_state": {"method": "r²SCAN+U", "program": "dft", "energy_above_hull_meV_per_atom": 29, "magnetic_order": "ferromagnetic", "kind_of_order_is_decided_in_this_method": false}, "notes_on_the_results": {"notes": ["The zone's boundary is listed only where a wave doubles the cell. The softest mode there has 47% of its kinetic energy on Sr, 35% on F and 13% on V, and moves the atoms mostly perpendicular to c.", "The forces are those of its calculated ferromagnetic order at 0 K.", "The remaining notes are on the crystal's structure and ground state.", "The magnetic order is undecided, since the lowest states are too close to rank with confidence.", "The gap depends on the order: in r²SCAN+U and on the same k-points, another state, with opposed spins and no net moment, has a gap that is 0.12 eV wider."]}, "run_times": {"this_property": ["r²SCAN+U single point (18 atoms, 96 k-points, spin-polarised): 39 s on 4 vCPUs (AMD EPYC).", "r²SCAN+U single point, 47 runs (spin-polarised): from 23 s (18 atoms, 96 k-points) to 62 s (36 atoms, 48 k-points) on 16 vCPUs, summing to 35 min.", "PBEsol+U single point, 2 runs (18 atoms, spin-polarised): 11 s (48 k-points) and 25 s (196 k-points) on 4 vCPUs (AMD EPYC).", "PBEsol+U relaxation (18 atoms, 48 k-points, spin-polarised, 5 steps): 20 s on 4 vCPUs (AMD EPYC).", "PBEsol+U single point with band energies (18 atoms, 196 k-points, bands at 36 k-points, spin-polarised): 12 s on 16 vCPUs (AMD EPYC).", "PBEsol+U single point with band energies (18 atoms, 196 k-points, bands at 3 k-points, spin-polarised): 29 s on 4 vCPUs (AMD EPYC).", "PBEsol+U DFPT permittivity and Born charges with their ground state (18 atoms, 75 k-points, further k-points of its own for the field's response, spin-polarised): 43 s on 16 vCPUs (Intel Xeon).", "phonopy, phonon spectrum and thermal properties from given force constants (18 atoms): 11 s on 4 vCPUs (Intel Xeon).", "phonopy, phonon density of states from given force constants (18 atoms): 5 s on 4 vCPUs (Intel Xeon).", "phonopy, phonon dispersion from given force constants (18 atoms): 1 s on 4 vCPUs (Intel Xeon).", "Together these used 9.7 vCPU-hours."]}}